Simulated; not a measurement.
{"series": "Capture at the levels of Nb_Si in α-quartz SiO₂", "what_changes": "the charge", "about": "These values are gathered from the members' own records, and the series may have further members that aren't given here. A pair of members is compared in the methods that have both. The methods disagree on it if two put it in opposite orders, each by more than any stated margin, and it's otherwise too close to tell if one is within that margin. Signs are counted likewise. A percentage is null where the mean size is within the margin. Agreement between methods doesn't show that they're right.", "quantities": [{"quantity": "the level above the valence band, in eV", "methods_and_checks": ["DFT, in supercells of 120 to 224 sites, with the screened hybrid HSE06, r²SCAN with 1/ε∞ of exact exchange (DD-r²SCAN), the middle-range hybrid HISS and plain r²SCAN. Each has its own band edges and its own curves, along the line between the two charges' minima. A small v is a vacancy. HSE06's levels passed their lab check, missing 55 measured ones, mostly in Si, Ge and GaN, by 0.13 eV on average (10% of the gap), while HISS's and r²SCAN's failed it. HSE06's differences within a host missed by 0.14 eV, nearly their own mean size, its only three in oxides were about 0.4 eV too shallow, and no gate oxide or silicon nitride was checked."], "members": [{"member": "(+1/0)", "note": "Its own record has further notes.", "HSE06": 4.74, "DD-r²SCAN": 6.17, "HISS": 5.24, "r²SCAN": 3.95}, {"member": "(0/-1)", "note": "Its own record has further notes.", "HSE06": 6.74, "DD-r²SCAN": 8.25, "HISS": 7.33, "r²SCAN": 5.9}, {"member": "(-1/-2)", "note": "Its own record has further notes.", "HSE06": 7.27, "DD-r²SCAN": 9.51, "HISS": 8.33, "r²SCAN": 6.29}], "agreement": {"margin": 0.03, "all methods": {"on_each_member's_sign": {"agree": 3, "disagree": 0}, "on_each_pair's_order": {"agree": 3, "disagree": 0}}, "DD-r²SCAN against HSE06": {"on_each_member's_sign": {"agree": 3, "disagree": 0}, "on_each_pair's_order": {"agree": 3, "disagree": 0}, "mean_difference": 1.73, "mean_absolute_difference_as_percent_of_the_mean_size": 27.6, "mean_absolute_difference_in_changes_between_members_as_percent_of_their_mean_size": 32.0}, "HISS against HSE06": {"on_each_member's_sign": {"agree": 3, "disagree": 0}, "on_each_pair's_order": {"agree": 3, "disagree": 0}, "mean_difference": 0.717, "mean_absolute_difference_as_percent_of_the_mean_size": 11.5, "mean_absolute_difference_in_changes_between_members_as_percent_of_their_mean_size": 22.1}, "r²SCAN against HSE06": {"on_each_member's_sign": {"agree": 3, "disagree": 0}, "on_each_pair's_order": {"agree": 3, "disagree": 0}, "mean_difference": -0.87, "mean_absolute_difference_as_percent_of_the_mean_size": 13.9, "mean_absolute_difference_in_changes_between_members_as_percent_of_their_mean_size": 7.5}}}, {"quantity": "the mean of the two charges' relaxation energies, in eV", "methods_and_checks": ["DFT, in supercells of 120 to 224 sites, with the screened hybrid HSE06, r²SCAN with 1/ε∞ of exact exchange (DD-r²SCAN), the middle-range hybrid HISS and plain r²SCAN. Each has its own band edges and its own curves, along the line between the two charges' minima. A small v is a vacancy. These missed their lab check: 20 in HSE06, mostly in GaN, were too large by 0.17 eV on average (53% of their mean), as an offset and not a factor, though changes within a host were good to 28%."], "members": [{"member": "(+1/0)", "note": "Its own record has further notes.", "HSE06": 1.45, "DD-r²SCAN": 1.53, "HISS": 1.5, "r²SCAN": 1.46}, {"member": "(0/-1)", "note": "Its own record has further notes. r²SCAN's rests on an extended curve.", "HSE06": 1.29, "DD-r²SCAN": 1.37, "HISS": 1.35, "r²SCAN": 1.25}, {"member": "(-1/-2)", "note": "Its own record has further notes. HSE06's, DD-r²SCAN's, HISS's and r²SCAN's rest on an extended curve."}]}, {"quantity": "the classical barrier to capturing an electron, in eV, where the level is in the gap and the curves give one under 2.5", "methods_and_checks": ["DFT, in supercells of 120 to 224 sites, with the screened hybrid HSE06, r²SCAN with 1/ε∞ of exact exchange (DD-r²SCAN), the middle-range hybrid HISS and plain r²SCAN. Each has its own band edges and its own curves, along the line between the two charges' minima. A small v is a vacancy. These missed their lab check: half of 16 in HSE06 were 0.12 to 2.3 eV where the measured activation energy is under 0.09, so a high one doesn't show that the real capture is slow."], "members": [{"member": "(+1/0)", "note": "Its own record has further notes. HSE06's, DD-r²SCAN's, HISS's and r²SCAN's rest on an extended curve."}, {"member": "(0/-1)", "note": "Its own record has further notes. r²SCAN's rests on an extended curve.", "HSE06": 0.01, "HISS": 0.02, "r²SCAN": 0.06}, {"member": "(-1/-2)", "note": "Its own record has further notes. DD-r²SCAN's rests on an extended curve."}]}]}